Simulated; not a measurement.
{"formula": "Er7C2NI12", "space_group": "P-1", "property": "refractive index and optical absorption", "method": {"name": "r²SCAN+rVV10 by independent particles, moved to HSE06's gap, without excitons, local fields, phonons or spin–orbit coupling", "program": "our DFT code", "known_error": "We have no test with 4f electrons held in the core, and in our tests on 54 other crystals with direct gaps over 1.2 eV, it missed the refractive index measured below the gap by 3% on average."}, "notes": ["Local fields, which are strong in a molecule or a molecular ion, would lower the index most along its bonds, and can halve the birefringence. If p, d or f levels of I form a band edge, spin–orbit coupling mixes them, which can brighten a weak or forbidden transition, though not one that parity forbids. The 4f electrons of Er are held in the core, so every transition from or to them is missing, and the real crystal can absorb light below these onsets.", "The onsets share the error of HSE06's gap. In our tests on six semiconductors with 4f electrons in the core, HSE06's gap was narrower than the measured one, mostly an edge of absorption, by 0.35 eV on average and by up to 0.6.", "Coordinates of k are in the reciprocal axes of the conventional cell.", "The remaining notes are on the crystal's structure and ground state.", "Er is calculated as trivalent, with its 4f electrons held in the core, so their moment and levels are left out. Its PAW file is pslibrary's, regenerated with an added f projector that was set by agreement with VASP.", "The gap of a halide in r²SCAN+rVV10 is typically 25 to 35% too narrow, by our tests.", "The ground state's values with spin–orbit coupling are our DFT code's without it, plus the changes that VASP finds in r²SCAN, since our DFT code can't add it with our PAW files that hold 4f electrons in the core."], "caution": "Some of these results are doubtful; see the notes after them.", "structure": {"cell": {"a": 9.636, "b": 10.258, "c": 16.567, "alpha": 101.33, "beta": 92.92, "gamma": 112.88}, "sites": [["Er", "2i", 0.0195, 0.4315, 0.1795], ["Er", "2i", 0.0502, 0.2519, 0.6912], ["Er", "2i", 0.1426, 0.4521, 0.9804], ["Er", "2i", 0.1617, 0.5426, 0.3861], ["Er", "2i", 0.2188, 0.7591, 0.15], ["Er", "2i", 0.3676, 0.8841, 0.3558], ["Er", "2i", 0.4385, 0.5681, 0.2355], ["C", "2i", 0.1347, 0.6799, 0.2838], ["C", "2i", 0.2569, 0.6374, 0.2656], ["N", "2i", 0.059, 0.5484, 0.0841], ["I", "2i", 0.0444, 0.1402, 0.8509], ["I", "2i", 0.0651, 0.7537, 0.6966], ["I", "2i", 0.1114, 0.3994, 0.5492], ["I", "2i", 0.1592, 0.0297, 0.4126], ["I", "2i", 0.207, 0.8263, 0.9692], ["I", "2i", 0.229, 0.2871, 0.1093], ["I", "2i", 0.2915, 0.5347, 0.8127], ["I", "2i", 0.3232, 0.1509, 0.6625], ["I", "2i", 0.3755, 0.8013, 0.52], ["I", "2i", 0.4084, 0.427, 0.3754], ["I", "2i", 0.4543, 0.0615, 0.2307], ["I", "2i", 0.476, 0.6826, 0.0747]], "relaxed_in": "r²SCAN+rVV10", "starting_structure": "a measured one from the Crystallography Open Database"}, "values": {"refractive_index_at_long_wavelengths": 2.27, "electronic_permittivity": 5.17, "refractive_index_at_589_nm": 2.43, "refractive_index_at_589_nm_by_polarisation": {"at 37° from b": 2.38, "at 26° from c": 2.41, "at 18° from a": 2.49}, "birefringence_at_long_wavelengths": 0.069, "birefringence_at_589_nm": 0.111, "abbe_number": null, "onset_of_direct_absorption_at_1_per_μm_eV": 3.0, "onset_above_band_gap_eV": 1.18, "onset_of_direct_absorption_at_10_per_μm_eV": 3.13, "direct_absorption_at_589_nm_per_μm": 0.12, "efficiency_of_an_ideal_solar_cell_0.5_μm_thick_by_direct_absorption_percent": 3.9}, "ground_state": {"method": "r²SCAN+rVV10", "program": "our DFT code", "energy_above_hull_meV_per_atom": 0, "magnetic_order_without_4f_moments": "none"}, "notes_on_the_results": {"notes": ["Every transition is moved up by 0.46 eV, which makes the least direct gap 1.83 eV, as in HSE06. That is also its band gap, to within 0.02 eV.", "The transition across r²SCAN+rVV10's least direct gap, at the zone-boundary point k = (0.5, 0, −0.5), is forbidden or nearly so: its Kane energy 2|p|²/m is under 0.01 eV. The first transition at that point whose mean Kane energy is 1 eV or more lies 1.34 eV higher.", "Direct absorption that is under 1 per μm, but can still matter in a thick piece, begins at the least direct gap of 1.83 eV.", "The polarisations' onsets lie close together: their spread, from where one reaches 1 per μm to where all do, is 0.07 eV.", "Up to 9 eV, the mean ε₂, smoothed by 0.1 eV, has peaks of 4.4 at 3.7 eV and 6.4 at 7.9 eV.", "Light of 589 nm lies above the direct gap, so the index there is the real part of a complex one, which we haven't tested and which can change fast with the wavelength. The mean index rises by 0.1487 from 656 to 486 nm, for an Abbe number of 9.6, which doesn't count, since the crystal absorbs at or near those wavelengths.", "Sunlight (AM1.5G) offers 19.1 mA/cm² above the band gap of 1.82 eV, of which a film 500 nm thick on a mirror, with no reflection at its front, absorbs 2.9. With only the radiative loss of a perfect absorber with that gap, a film's efficiency would be 3.9%."]}, "run_times": {"this_property": ["Our DFT code, HSE06 single point with band energies (44 atoms, 4 k-points, bands at 6 k-points): 52 min on 32 vCPUs (Intel Xeon).", "Our DFT code, r²SCAN+rVV10 single point with independent-particle optics (44 atoms, 18 k-points, 614 bands, k·p interpolation between the k-points): 4.7 min on 16 vCPUs (Intel Xeon).", "Our DFT code, r²SCAN+rVV10 single point with independent-particle optics (44 atoms, 18 k-points, 1 k-point for the optics, 141 empty bands): 5.5 min on 16 vCPUs (Intel Xeon).", "Together these used 30 vCPU-hours."]}}